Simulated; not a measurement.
{"formula": "La6Mg2Ag", "space_group": "C2/m", "property": "orbital make-up of the electronic states", "method": {"name": "r²SCAN, with Löwdin's projections of the states", "program": "our DFT code", "known_error": "In our tests on 61 crystals, our DFT code and VASP agreed within 0.05 eV on a centre and 1 point on a share nine times in ten, but another choice of orbitals often changes a share by 10 to 60% of itself, and typically moves a centre by 0.1 eV, or by 0.3 for an early metal's d and 0.7 for a metal's p."}, "notes": ["Our DFT code projects the states on free atoms' orbitals, made orthogonal by Löwdin's method, and our own script averages over energy, so counts and shares are approximate."], "caution": "The crystal's structure or ground state is in some doubt; see the notes after the results.", "values": {"filled_shells": null, "shares_at_the_fermi_level_percent": null}, "structure": {"cell": {"a": 17.121, "b": 3.735, "c": 11.707, "beta": 128.42}, "sites": [["La", "4i", 0.0475, 0, 0.6894], ["La", "4i", 0.2984, 0, 0.399], ["La", "4i", 0.3239, 0, 0.9649], ["Mg", "4i", 0.4188, 0, 0.7749], ["Ag", "2a", 0, 0, 0]], "relaxed_in": "r²SCAN", "starting_structure": "a calculated one from the Alexandria database"}, "ground_state": {"method": "r²SCAN", "program": "our DFT code", "energy_above_hull_meV_per_atom": 74, "magnetic_order": "antiferromagnetic", "kind_of_order_is_decided_in_this_method": false}, "notes_on_the_results": {"notes": ["A run for this analysis departs from the ground state's: a moment differs by 0.16 μB. So one of the two isn't converged, or they are in different states. For that reason its figures, which follow, don't count as the crystal's values. Filled states per atom, of the shells that this analysis covers, with their centre, and in brackets their mean energies around the 10% and the 90% mark: La 5d, 2.4 electrons at −0.91 eV (−2.27 to −0.20); La 4f, 0.1 electrons at −0.61 eV (−1.76 to −0.09); Ag 4d, 9.8 electrons at −5.15 eV (−5.49 to −4.88). Energies are from the Fermi level, and states are counted down to −12 eV, or −17 for La 5d. A shell may have gaps between its marks, and a little weight in a distant band can pull either one far out. The d shell of La is wide enough to take in part of its neighbours' states, so its count can be too high. The f shell of La is empty in the free atom, so what is counted in it is mixed in from other states, and depends much on the projection.", "A run for this analysis departs from the ground state's: a moment differs by 0.16 μB. So one of the two isn't converged, or they are in different states. For that reason its figures, which follow, don't count as the crystal's values. States at the Fermi level, per eV and per atom of each element: La 5d 1.106, La 4f 0.109 and Ag 4d 0.037. So the states there are 74% La 5d, 7% La 4f and 18% in other orbitals. The d shell of La is wide enough to take in part of its neighbours' states, so its share can be too high. The f shell of La is empty in the free atom, so its share depends much on the projection. All the states, of both spins, per eV and atom: 0.992 at the Fermi level. Below it they average 1.112 over 0.3 eV and 1.154 over 1.5 eV, and above it 1.171 and 1.445. Within 1.5 eV of the Fermi level, and averaged over about 0.1 eV, that density is highest (2.03) at the upper end of that range. It is lowest (0.73) at the lower end of that range.", "The remaining notes are on the crystal's structure and ground state.", "The magnetic order is undecided, since the lowest states are too close to rank with confidence. DFT often gives a metal weak moments that the real one lacks, so this one's may not be real."]}, "run_times": {"this_property": ["Our DFT code, r²SCAN single point with density of states, 2 runs (9 atoms, 10×10×10 k-mesh, 18×18×18 k-mesh for the density of states, spin-polarised): 25 to 29 min each on 16 vCPUs (AMD EPYC).", "Our DFT code, r²SCAN single point with density of states, 2 runs (9 atoms, 15×15×15 k-mesh, 18×18×18 k-mesh for the density of states, spin-polarised): 43 to 53 min each on 32 vCPUs (Intel Xeon).", "Together these used 65 vCPU-hours."]}}